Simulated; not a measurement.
{"formula": "MgScRhO4", "space_group": "Imma", "property": "infrared spectrum", "method": {"name": "r²SCAN, from the harmonic vibrations at Γ and the Born charges", "program": "dft", "known_error": "In our tests of r²SCAN on 200 measured infrared and Raman lines of 41 crystals, half of the frequencies were within 1.6% and nine in ten within 7%, soft ones worst, but no intensity was compared with a measurement."}, "notes": ["By symmetry, the optical modes are 5Ag + 2B1g + 4B2g + 4B3g, seen in Raman spectra alone; 8B1u + 6B2u + 6B3u, seen in infrared spectra alone; and 4Au, seen in neither.", "Only a few kinds of bond are examined in naming a mode's motion, so it may also stretch others.", "The lines are at their harmonic, transverse frequencies. Stability away from Γ wasn't calculated. Intensities are areas, averaged over directions and for a mole of the formula as it's written. A relative one has the largest as 100, and is null where symmetry forbids the line. Brackets give the direction of the field that is absorbed. Only the main shares of the kinetic energy are given.", "The remaining notes are on the crystal's structure and ground state.", "In our tests on compounds of Rh, Ir, Pd, Pt or Au with oxygen or a halogen, the gap in r²SCAN was typically 30 to 50% narrower than HSE06's, which may itself be too wide."], "caution": "Some of these results are doubtful; see the notes after them.", "values": {"infrared_active_lines": 20, "strongest_line_cm-1": 486, "its_intensity_km_per_mol": 747, "total_intensity_km_per_mol": 4908, "highest_polar_longitudinal_frequency_cm-1": 688, "lines": [{"frequency_cm-1": 144, "symmetry": "B2u (∥ b)", "relative_intensity": 8, "raman_active": false, "kinetic_energy": "Rh 63%, O 25%"}, {"frequency_cm-1": 153, "symmetry": "B3u (∥ a)", "relative_intensity": 2, "raman_active": false, "kinetic_energy": "Sc 71%"}, {"frequency_cm-1": 161, "symmetry": "Au", "relative_intensity": null, "raman_active": false, "kinetic_energy": "Sc 57%, Rh 27%, O 16%"}, {"frequency_cm-1": 174, "symmetry": "B3u (∥ a)", "relative_intensity": 5, "raman_active": false, "kinetic_energy": "Sc 59%, Rh 24%, O 16%"}, {"frequency_cm-1": 175, "symmetry": "B2u (∥ b)", "relative_intensity": 9, "raman_active": false, "kinetic_energy": "Rh 42%, Sc 33%, O 18%"}, {"frequency_cm-1": 225, "symmetry": "Au", "relative_intensity": null, "raman_active": false, "kinetic_energy": "Rh 58%, Sc 34%"}, {"frequency_cm-1": 234, "symmetry": "B1u (∥ c)", "relative_intensity": 20, "raman_active": false, "kinetic_energy": "Sc 59%, Rh 34%"}, {"frequency_cm-1": 241, "symmetry": "B1u (∥ c)", "relative_intensity": 23, "raman_active": false, "kinetic_energy": "Mg 41%, Rh 32%, O 15%"}, {"frequency_cm-1": 272, "symmetry": "Ag", "relative_intensity": null, "raman_active": true, "kinetic_energy": "Mg 79%, O 21%"}, {"frequency_cm-1": 292, "symmetry": "B2g", "relative_intensity": null, "raman_active": true, "kinetic_energy": "Mg 84%, O 16%"}, {"frequency_cm-1": 310, "symmetry": "B3g", "relative_intensity": null, "raman_active": true, "kinetic_energy": "Mg 68%, O 32%"}, {"frequency_cm-1": 329, "symmetry": "B3u (∥ a)", "relative_intensity": 39, "raman_active": false, "kinetic_energy": "Mg 70%, Sc 16%"}, {"frequency_cm-1": 339, "symmetry": "B1u (∥ c)", "relative_intensity": 1, "raman_active": false, "kinetic_energy": "Rh 54%, Mg 20%, Sc 19%"}, {"frequency_cm-1": 390, "symmetry": "B2u (∥ b)", "relative_intensity": 20, "raman_active": false, "kinetic_energy": "Sc 34%, Mg 34%, O 30%"}, {"frequency_cm-1": 390, "symmetry": "B2g", "relative_intensity": null, "raman_active": true, "kinetic_energy": "O 100%"}, {"frequency_cm-1": 390, "symmetry": "B1g", "relative_intensity": null, "raman_active": true, "kinetic_energy": "O 100%"}, {"frequency_cm-1": 402, "symmetry": "B3u (∥ a)", "relative_intensity": 63, "raman_active": false, "kinetic_energy": "O 79%, Sc 21%"}, {"frequency_cm-1": 405, "symmetry": "B1u (∥ c)", "relative_intensity": 53, "raman_active": false, "kinetic_energy": "Sc 58%, O 21%, Mg 18%"}, {"frequency_cm-1": 416, "symmetry": "Ag", "relative_intensity": null, "raman_active": true, "kinetic_energy": "O 95%"}, {"frequency_cm-1": 417, "symmetry": "B3u (∥ a)", "relative_intensity": 90, "raman_active": false, "kinetic_energy": "O 82%"}, {"frequency_cm-1": 433, "symmetry": "B1u (∥ c)", "relative_intensity": 48, "raman_active": false, "kinetic_energy": "O 86%"}, {"frequency_cm-1": 433, "symmetry": "B2u (∥ b)", "relative_intensity": 11, "raman_active": false, "kinetic_energy": "O 48%, Mg 26%, Rh 23%", "motion": "stretches Rh–O"}, {"frequency_cm-1": 434, "symmetry": "Au", "relative_intensity": null, "raman_active": false, "kinetic_energy": "O 84%", "motion": "stretches Rh–O"}, {"frequency_cm-1": 446, "symmetry": "B3g", "relative_intensity": null, "raman_active": true, "kinetic_energy": "O 98%", "motion": "stretches Rh–O"}, {"frequency_cm-1": 458, "symmetry": "Au", "relative_intensity": null, "raman_active": false, "kinetic_energy": "O 92%"}, {"frequency_cm-1": 460, "symmetry": "B1u (∥ c)", "relative_intensity": 22, "raman_active": false, "kinetic_energy": "O 68%, Rh 18%", "motion": "stretches Rh–O"}, {"frequency_cm-1": 473, "symmetry": "B1g", "relative_intensity": null, "raman_active": true, "kinetic_energy": "O 100%", "motion": "stretches Rh–O"}, {"frequency_cm-1": 486, "symmetry": "B2u (∥ b)", "relative_intensity": 100, "raman_active": false, "kinetic_energy": "O 76%, Rh 22%", "motion": "stretches Rh–O"}, {"frequency_cm-1": 513, "symmetry": "Ag", "relative_intensity": null, "raman_active": true, "kinetic_energy": "O 90%", "motion": "stretches Rh–O"}, {"frequency_cm-1": 521, "symmetry": "B2g", "relative_intensity": null, "raman_active": true, "kinetic_energy": "O 88%"}, {"frequency_cm-1": 525, "symmetry": "B3g", "relative_intensity": null, "raman_active": true, "kinetic_energy": "O 91%", "motion": "stretches Rh–O"}, {"frequency_cm-1": 561, "symmetry": "B2g", "relative_intensity": null, "raman_active": true, "kinetic_energy": "O 96%", "motion": "stretches Mg–O"}, {"frequency_cm-1": 564, "symmetry": "B3u (∥ a)", "relative_intensity": 36, "raman_active": false, "kinetic_energy": "O 82%", "motion": "stretches Mg–O and Rh–O"}, {"frequency_cm-1": 570, "symmetry": "B1u (∥ c)", "relative_intensity": 30, "raman_active": false, "kinetic_energy": "O 87%", "motion": "stretches Rh–O and Mg–O"}, {"frequency_cm-1": 574, "symmetry": "Ag", "relative_intensity": null, "raman_active": true, "kinetic_energy": "O 95%", "motion": "stretches Mg–O and Rh–O"}, {"frequency_cm-1": 603, "symmetry": "B3g", "relative_intensity": null, "raman_active": true, "kinetic_energy": "O 79%, Mg 21%", "motion": "stretches Mg–O"}, {"frequency_cm-1": 607, "symmetry": "B2u (∥ b)", "relative_intensity": 61, "raman_active": false, "kinetic_energy": "O 76%", "motion": "stretches Mg–O"}, {"frequency_cm-1": 622, "symmetry": "B1u (∥ c)", "relative_intensity": 17, "raman_active": false, "kinetic_energy": "O 84%", "motion": "stretches Mg–O"}, {"frequency_cm-1": 647, "symmetry": "Ag", "relative_intensity": null, "raman_active": true, "kinetic_energy": "O 98%", "motion": "stretches Mg–O"}]}, "structure": {"cell": {"a": 6.171, "b": 6.168, "c": 8.376}, "sites": [["Mg", "4e", 0, 0.25, 0.6334], ["Sc", "4c", 0.25, 0.25, 0.25], ["Rh", "4a", 0, 0, 0], ["O", "8h", 0, 0.0215, 0.2471], ["O", "8i", 0.2249, 0.25, 0.9969]], "relaxed_in": "r²SCAN", "starting_structure": "a calculated one from the Alexandria database"}, "ground_state": {"method": "r²SCAN", "program": "dft", "energy_above_hull_meV_per_atom": 9, "magnetic_order": "none"}, "notes_on_the_results": {"notes": ["The second strongest line, at 417 cm⁻¹, is 90% as strong as the strongest, so a small error could make them change places.", "The Born charges, as means over directions and each element's atoms, are 2.26 for Mg, 3.83 for Sc, 1.96 for Rh and −2.01 for O. A line's dipole needn't follow from the mean Born charges, since their principal values run from 2.23 to 5.91 for Sc, from 1.39 to 2.94 for Rh and from −2.47 to −1.42 for O."]}, "run_times": {"this_property": ["r²SCAN DFPT Γ-point phonons, permittivity and Born charges with their ground state (14 atoms, 5×5×5 k-mesh, further k-points of its own for the field's response): 36 s on 16 vCPUs (AMD EPYC)."]}}